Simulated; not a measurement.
{"formula": "Cs2RbAgCl4", "space_group": "Cmcm", "property": "effective masses", "method": {"name": "r²SCAN+rVV10 without spin–orbit coupling or phonons, as the bare bands' conductivity masses, averaged over each edge's carriers at 300 K", "program": "The DFT code and BoltzTraP2 26.3.1", "known_error": "We have no test on bands as narrow as its holes', whose masses depend strongly on the functional, and whose real carriers often hop as small polarons, while in our tests the electrons' masses of 12 semiconductors were 8% off HSE06's."}, "notes": ["A carrier's mass is the harmonic mean over directions.", "The distance to the next band is the least at one k-point, among the states within 0.1 eV of the edge.", "A density-of-states mass gives the effective density of states at 300 K, and can lie under the conductivity mass where a band isn't parabolic.", "Values are capped at 50 mₑ. A heavier mass is only rough, and the interpolation's noise can make it far too light.", "Coordinates of k are in the reciprocal axes of the conventional cell.", "The remaining notes are on the crystal's structure and ground state.", "r²SCAN+rVV10 puts Cu's and Ag's filled d levels too high, so such a compound's gap is typically 1 to 2 eV too narrow, and can close."], "structure": {"cell": {"a": 4.551, "b": 14.707, "c": 16.972}, "sites": [["Cs", "8f", 0, 0.3545, 0.0563], ["Rb", "4c", 0, 0.0984, 0.25], ["Ag", "4c", 0, 0.828, 0.25], ["Cl", "4a", 0, 0, 0], ["Cl", "4c", 0, 0.4211, 0.25], ["Cl", "8f", 0, 0.2932, 0.6398]], "relaxed_in": "r²SCAN+rVV10", "starting_structure": "a calculated one from the Alexandria database"}, "values": {"electron_mass_mₑ": 0.55, "electron_masses_by_direction_mₑ": {"along a": 0.41, "along c": 0.66, "along b": 0.68}, "electron_density_of_states_mass_mₑ": 0.55, "effective_density_of_conduction_states_at_300_K_per_cm3": 1e+19, "conduction_bottom_at": "Γ", "distance_to_the_next_conduction_band_eV": 0.18, "hole_mass_mₑ": 15, "hole_masses_by_direction_mₑ": {"along a": 6.9, "along c": 22, "along b": "over 50"}, "hole_density_of_states_mass_mₑ": 12, "effective_density_of_valence_states_at_300_K_per_cm3": 9.9e+20, "valence_top_at": "zone-boundary point k = (0, 1, 0)", "distance_to_the_next_valence_band_eV": 0.0}, "ground_state": {"method": "r²SCAN+rVV10", "program": "dft", "energy_above_hull_meV_per_atom": 75, "magnetic_order": "none"}, "notes_on_the_results": {"notes": ["The valence band comes within 0.02 eV of its top at Γ too.", "Holes, whose edge lies at the zone-boundary point k = (0, 1, 0): 6.93 mₑ along a, 21.5 along c and 88 along b, with a harmonic mean of 14.8. Their band comes within 0.02 eV of that edge at Γ, where the gap counts as direct. Their density-of-states mass, with all bands and valleys, is 11.6 mₑ. At the edge's own wavevector, the next band lies 0.02 eV lower. Among the states within 0.1 eV of the edge, that vertical distance falls to zero."]}, "run_times": {"this_property": ["r²SCAN+rVV10 single point with band energies, 6 runs (16 atoms, 20 k-points): from 8 s (bands at 28 k-points) to 69 s (bands at 320 k-points) on 16 vCPUs, summing to 2.8 min.", "BoltzTraP2, band interpolation and Boltzmann transport (16 atoms, 10 bands, 322 irreducible k-points): 7 s on 4 vCPUs (Intel Xeon).", "Together these used 46 vCPU-minutes."]}}